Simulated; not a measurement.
{"fragment": "SiH3SiH2", "formula": "Si2H5", "covered_by": "PF3*, 3 in the cell, or 2.6 a nm²", "face": "NiSi(111)", "about": "Part of a network of reactions for the thermal atomic layer deposition of NiSi on itself. The slab was cut from the crystal at rev-vdW-DF2's lattice (a = 5.156, b = 3.364, c = 5.600 Å), and is 8.2 Å thick, with its lowest 57% of atoms held and Ni and Si outermost. In rev-vdW-DF2 it had the lowest surface energy, by only 1 to 3%, of 39 endings of 9 low-index faces that aren't polar, each in its smallest cell, at chemical potentials midway between those of the film's equilibria with its two neighbouring solids. In rev-vdW-DF2's tests of this slab with Cl, CO and an adatom, a finer k-mesh than the energies' moved an energy of adsorption by up to 0.01 eV (0.8%), a wider cell (where the site was the same) by 0.009 eV (0.7%), and more held layers by 0.03 eV (2.3%), where the percentages are of those energies' mean size.", "method": "Plane-wave PAW DFT in our DFT code. rev-vdW-DF2 made the structures and vibrations, from starts that learned potentials proposed, and r²SCAN+rVV10, optB88-vdW and RPBE are single points on those structures. optB88-vdW is close kin to rev-vdW-DF2, so their agreement shows little. RPBE has no dispersion, so it binds large fragments too weakly, to the slab and to each other. A star marks what is adsorbed. Energies are electronic, with no zero-point energy unless they say so. PET-MAD ran with D3 dispersion. The slab is Ni42Si48, with its lowest 51 atoms held, in a cell of 1.16 nm² by 25 Å, with a dipole correction. Its k-mesh is 2×2 shifted for structures and 3×3 shifted for energies, which are extrapolated from a Gaussian smearing of 0.2 eV. Each energy had a search for lower electronic states. rev-vdW-DF2's also tested for a magnet, and the other methods have spin only where it found one. In a bond or a structure the slab's atoms are marked (s) and the layer's (l), and z is from the slab's highest atom under the layer alone. Atoms count as bonded within 1.22 times the sum of their covalent radii plus 0.1 Å, and hollows of different stacking aren't told apart. Wavenumbers are with the slab held still, so by the reduced mass the stretch of a bond to one of its atoms is too low, by up to about half where that atom is much the lighter. The layer is held still too, so the stretch of a heavy atom's bond to one of its light atoms can be several times too low. The layer's copies are spectators, and whatever the equation names is added to them. Every structure has that same count, which stay whole on the slab but are arranged anew, and its energy is taken against the layer alone, as its own search arranged it, which needn't be the lowest way. What is added can squeeze the spectators into the rest of a small cell, which can cost more than on a wide face at this coverage. Only a metal atom that is added, bare or in a complex, may bond to spectators, and not if one of its ligands is their like. Any other bond to one counts as another species, and so as another step. Whether such a layer would form, or last at a process's temperature, isn't tested here.", "the_layer_alone_in_rev-vdW-DF2": {"copies_by_their_bonds": {"P to 1 Ni": 3}}, "known_errors": ["Against 9 binding energies of H, O and small molecules on Ru, Rh and Ir, derived from measurements, the mean absolute error was 0.33 eV (29% of the mean size) in rev-vdW-DF2, 0.49 (43%) in r²SCAN+rVV10, 0.33 (29%) in optB88-vdW and 0.29 (25%) in RPBE. In rev-vdW-DF2, all of them were too strong. RPBE's error is mostly that of NH₃ and two alkanes, which it binds too weakly or not at all. In rev-vdW-DF2, 7 differences between them of over 0.2 eV (0.61 on average) were 25% off, and 100% had the right sign. So rev-vdW-DF2 missed our pass mark (0.2 eV and 25%, with differences under 50% off and 85% right in sign). Trends between faces are barely tested. No measured case had a halogen, a precursor or a large ligand, or was on Mo or a compound.", "That check is of clean faces. Among spectators only two values were checked, water's binding among O on Ru and CO's barrier to burning among O on Rh (with 0.44 of a layer, against the measured 0.5), and the mean absolute error was 0.18 eV (20% of the mean size) in rev-vdW-DF2, 0.33 (37%) in r²SCAN+rVV10, 0.18 (21%) in optB88-vdW and 0.27 (30%) in RPBE. These are too few for a pass.", "A lower arrangement may exist. A fragment that is no step's reactant has seldom had such a start.", "Of 161 random states and tops on covered faces, a search twice as long from another seed found one lower by over 0.1 eV for 29 (18%), by 1.12 eV at most, and only a higher one for 25. It found one for 1 of the 2 that had none.", "In 14 random cases with no spin in the narrower cells, VASP's r²SCAN+rVV10 gave the saddles' heights over their two ends within 0.008 eV of this program's on average (1.0% of their mean size), and 0.04 eV at worst."], "search": "The learned potential PET-MAD relaxed 62 starts, and then 32 changes to the lowest. Some were set aside, as it broke up (1 start). Another learned potential relaxed the lowest again. DFT relaxed 5 of the proposed structures.", "reaction": "2 SiH4(g) → SiH3SiH2* + 1.5 H2(g)", "its_energy_eV": {"covered": {"rev-vdW-DF2": -0.78, "r²SCAN+rVV10": -0.91, "optB88-vdW": -0.83, "RPBE": 0.18, "range": "1.09 eV, 161% of their mean size (0.13 eV without RPBE)", "signs": "differ, but only by RPBE's"}, "clean": {"rev-vdW-DF2": -0.99, "r²SCAN+rVV10": -1.07, "optB88-vdW": -1.01, "RPBE": -0.38}}, "rise_from_the_clean_face_eV": {"rev-vdW-DF2": 0.21, "r²SCAN+rVV10": 0.16, "optB88-vdW": 0.18, "RPBE": 0.56, "range": "0.40 eV, 144% of their mean size (0.05 eV without RPBE)", "signs": "agree"}, "in_rev-vdW-DF2": {"bonded": "Si to 1 Si", "bonded_on_the_clean_face": "Si to 1 Si", "bonds_to_the_slab_Å": {"Si1–Si(s)": [2.37]}, "own_bonds_Å": {"Si1–H2": 1.5, "Si1–H3": 1.5, "Si1–Si4": 2.36, "Si4–H5": 1.49, "Si4–H6": 1.5, "Si4–H7": 1.49}, "bader_charge_e": 0.1, "bader_charges_e": {"Si1": 1.33, "H2": -0.64, "H3": -0.62, "Si4": 1.96, "H5": -0.65, "H6": -0.64, "H7": -0.65}, "work_function_eV": {"the_layer_alone": 5.04, "with_it": 4.95}, "wavenumbers_cm-1": "56 64 103 133 196 264 386 418 472 504 640 670 846 898 900 923 2106 2135 2141 2161 2194", "to_the_nearest_spectators_Å": ["H7–F(l) 2.47", "H3–F(l) 2.99", "Si1–F(l) 3.02"], "structure_Å": "Si1 0.00 0.00 2.30; H2 -0.86 1.21 2.13; H3 1.16 0.42 3.14; Si4 -1.18 -1.74 3.37; H5 -0.53 -3.06 3.12; H6 -1.21 -1.50 4.85; H7 -2.57 -1.85 2.86; Si(s) 0.79 -0.53 0.12; F(l) -4.81 -0.81 2.84; F(l) 3.56 2.18 2.82; F(l) 2.04 -2.05 3.15"}, "run_times": ["a search for a fragment's layers with the learned potential PET-MAD (126 atoms): 3,081 s on 16 vCPUs (AMD EPYC).", "anneals by molecular dynamics, and relaxations with a learned potential, and not DFT (102 atoms): 28 s on one shared H100.", "relaxations with a learned potential, and not DFT, 2 runs (102 to 109 atoms): 1 to 2 s each on one shared H100.", "rev-vdW-DF2 relaxation of a slab in our DFT code, 9 runs (102 to 109 atoms): 69 to 492 s each on 16 vCPUs (AMD EPYC, Intel Xeon).", "rev-vdW-DF2 single point on a slab in our DFT code, with a search for lower electronic states, 3 runs (102 to 109 atoms): 101 to 438 s each on 16 vCPUs (AMD EPYC, Intel Xeon).", "a search for a fragment's poses with the learned potential PET-MAD (97 atoms): 269 s on 16 vCPUs (AMD EPYC).", "a search for a fragment's poses among spectators with the learned potential PET-MAD (109 atoms): 448 s on 16 vCPUs (Intel Xeon).", "r²SCAN+rVV10 single point on a slab in our DFT code, with a search for lower electronic states, 2 runs (102 to 109 atoms): 225 to 293 s each on 16 vCPUs (AMD EPYC, Intel Xeon).", "optB88-vdW single point on a slab in our DFT code, with a search for lower electronic states, 2 runs (102 to 109 atoms): 63 to 113 s each on 16 vCPUs (AMD EPYC, Intel Xeon).", "RPBE single point on a slab in our DFT code, with a search for lower electronic states, 2 runs (102 to 109 atoms): 43 to 51 s each on 16 vCPUs (AMD EPYC).", "rev-vdW-DF2 force constants of an adsorbate by finite differences in our DFT code, 2 runs (109 atoms): 354 to 689 s each on 16 vCPUs (AMD EPYC, Intel Xeon)."]}